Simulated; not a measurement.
{"material": "amorphous SiO₂/largely crystalline HfO₂ with an oxide layer of 50% Nb and 50% P", "family": "dipole layers between amorphous silica and largely crystalline hafnia", "design": {"dopant": "P", "codopant": "Nb", "share": 50}, "added_cations_1e14_per_cm2": {"Nb": 3.63, "P": 3.63}, "method": "Learned potentials made this structure. NEP89 quenched the two films, and PET-MAD relaxed them, and then, with every mass set to 25 u, melted the middle of the stack at 5000 K, held it at 3200 K for 4.5 ps, cooled it to 1400 K in 9 ps and then to 100 K, and relaxed it. r²SCAN at 500 eV (PAW, Γ point, dipole correction) then relaxed it for up to 12 steps, towards 0.12 eV/Å. Atoms tagged 0 stayed where the potentials put them, and those tagged 2 moved as one body. The undoped stacks' and crystalline oxides' values were calculated beforehand in the DFT code, with the same PAW files. A threshold shift is the vacuum step of a blank, which is the same stack with a layer of HfO₂, less this stack's. In trials with P alone, no chain of bonds joined the silica to the hafnia in 3 of 16 cells. The shift of such a cell is that of two separate faces with the oxide between them, and not of a bonded gate stack.", "check_against_measurements": "This method missed its check: for six elements, differences between mean shifts were 0.32 V off, where 0.25 was allowed and predicting no change gives 0.44. That supports a large change's direction, and not its size. The other quantities are unchecked. No measured shift was compared for Nb. No measured shift was compared for P.", "limits": "There is no silicon channel, gate metal or fixed charge, and the layer was put at the interface by hand. The potentials have no explicit long-range electrostatics. PET-MAD's energies favour large dipoles more than r²SCAN's do, so it probably exaggerates differences between layers. The slab's free faces can set its gap. The melt's height is fixed by an assumed volume for each oxide, which the added thickness mostly repeats.", "note": "This is one small glass. Its step scatters from glass to glass by 0.6 to 1.2 V, depending on the layer, so only the mean of many is a prediction. A state's shares are as the DFT code divides it among the atoms, and another division would give other shares.", "zero_of_the_shifts": "The blank only adds HfO₂ to HfO₂, which should shift nothing, yet its vacuum step lies 0.26 ± 0.05 V from that of the stack with no layer, for an unknown cause. So the zero of these shifts is unsure by about that much, and those from the blank were mostly more negative than the measured ones.", "threshold_shift_of_all_cells_V": {"mean": -0.368, "standard_error": 0.099, "cells": 125, "mean_from_the_stack_with_no_layer": -0.098}, "r2SCAN": {"vacuum_step_hafnia_less_silica_eV": 1.846, "slab_gap_eV": 1.903, "highest_filled_state_shares": {"O": 0.95, "Si": 0.0, "Hf": 0.05, "P": 0.0, "Nb": 0.0}, "lowest_empty_state_shares": {"O": 0.58, "Si": 0.42, "Hf": 0.0, "P": 0.0, "Nb": 0.0}, "threshold_shift_V": -3.636, "largest_force_left_eV_per_angstrom": 0.111, "dopants": {"Nb": {"effective_coordination_number": 4.94, "oxygen_bond_angstrom": 1.949, "share_of_its_oxygens_on_Si": 0.0, "share_of_its_oxygens_on_Hf": 0.72}, "P": {"effective_coordination_number": 3.85, "oxygen_bond_angstrom": 1.536, "share_of_its_oxygens_on_Si": 0.07, "share_of_its_oxygens_on_Hf": 0.5}}, "Si_O_Si_bridges": 47, "oxygens_on_one_Si": 1, "O_O_bonds": 0}, "structure_from_the_learned_potentials": {"cell_angstrom": [10.5, 10.5, 30.0], "elements": "O O Si O Si O Si O O O O Si O Si O O Si O O O O O O Si O O O O Si O O O Si Si Si O O Si O O Si O Si O O Si Si O O Si O Si Si O Si Si O O O O O O O O O O O Si O O Si Si Hf O O Hf O Hf Hf O O O O O O Hf O Hf O O O O O Hf Hf O Hf Hf O O Hf Hf O O Hf Hf Hf O O Hf O Hf O O O O O O Hf Hf O O O Hf O Hf O O O O O O O O O O O O Hf O O O Hf Hf O O O O O O O P O O O Nb O Nb O O O O O O P O P P Nb O O Nb", "tags": "1110001100010010101011111100111101111010010011000101000010111001101101012222221122122222112122221221112112112121112222121212112111211111211211211111111111111111111111111111", "positions_angstrom": [[7.06, 2.636, 10.359], [3.991, 5.0, 10.125], [0.699, 6.146, 10.837], [10.055, 2.446, 8.969], [4.059, 4.326, 6.019], [10.076, 6.903, 7.811], [3.614, 5.88, 11.469], [7.892, 1.204, 12.361], [9.13, 8.247, 5.933], [6.52, 6.773, 7.774], [8.006, 0.011, 5.865], [4.327, 8.73, 10.589], [5.602, 4.932, 5.954], [1.937, 6.441, 5.712], [1.24, 7.266, 9.757], [5.473, 0.71, 6.602], [6.429, 5.369, 12.932], [7.048, 4.171, 8.006], [7.31, 6.505, 12.143], [9.766, 10.467, 7.718], [8.832, 0.351, 10.113], [5.635, 8.125, 9.908], [3.516, 9.451, 9.361], [2.982, 0.487, 9.311], [4.963, 2.951, 8.798], [9.876, 6.765, 11.528], [3.003, 5.303, 5.174], [2.064, 6.485, 7.337], [8.878, 0.049, 11.725], [6.941, 3.843, 12.599], [2.165, 3.272, 9.29], [4.808, 0.608, 17.497], [3.913, 1.186, 6.446], [8.415, 7.471, 11.387], [6.534, 2.979, 8.92], [4.621, 9.797, 11.779], [2.0, 5.642, 11.728], [9.46, 9.825, 6.228], [4.825, 5.514, 12.531], [7.665, 1.368, 8.059], [1.809, 9.397, 5.969], [8.07, 7.602, 9.771], [6.841, 5.403, 6.951], [6.835, 9.361, 7.978], [8.398, 9.014, 11.944], [0.65, 3.278, 9.9], [6.793, 7.977, 8.833], [0.389, 10.054, 5.444], [3.007, 0.001, 5.736], [4.13, 0.843, 11.857], [3.948, 2.685, 5.727], [3.611, 3.926, 8.984], [1.074, 7.456, 8.172], [0.328, 6.162, 5.406], [9.141, 1.09, 8.734], [9.542, 6.713, 6.284], [2.599, 0.944, 12.452], [3.537, 4.511, 7.5], [3.958, 1.303, 10.312], [5.31, 1.811, 12.384], [0.174, 4.806, 10.041], [3.166, 1.264, 7.891], [1.465, 8.93, 7.532], [0.733, 2.577, 11.358], [3.615, 7.468, 11.237], [2.218, 7.992, 5.207], [10.43, 0.252, 12.181], [6.796, 2.348, 12.008], [8.254, 5.712, 6.171], [1.517, 0.501, 10.031], [6.946, 0.243, 7.108], [1.209, 1.032, 11.58], [9.824, 8.875, 24.389], [2.82, 2.377, 22.82], [8.069, 4.781, 24.816], [8.072, 0.967, 23.301], [9.818, 2.38, 22.817], [4.571, 0.967, 23.304], [6.441, 8.165, 20.801], [6.857, 1.758, 18.926], [2.82, 7.625, 22.804], [1.072, 10.019, 24.821], [6.142, 6.642, 19.451], [8.075, 10.024, 24.822], [9.822, 5.098, 23.001], [6.322, 8.876, 24.393], [6.32, 10.352, 23.012], [1.073, 6.213, 23.284], [8.633, 1.987, 16.511], [8.069, 3.912, 20.887], [4.568, 10.023, 24.827], [1.065, 1.334, 21.187], [9.827, 7.626, 22.801], [2.822, 3.631, 24.402], [6.321, 3.634, 24.397], [8.069, 2.338, 24.773], [2.837, 2.632, 20.682], [9.82, 3.632, 24.4], [9.823, 10.352, 23.005], [8.083, 1.339, 21.182], [6.776, 1.639, 16.902], [7.995, 5.37, 19.363], [4.573, 2.336, 24.777], [8.1, 6.555, 21.091], [4.372, 10.331, 19.434], [1.072, 0.966, 23.299], [9.744, 2.717, 20.654], [0.996, 9.052, 21.009], [1.072, 7.577, 24.76], [8.238, 0.054, 19.545], [1.072, 4.775, 24.817], [9.876, 7.838, 20.654], [4.59, 3.744, 20.969], [4.648, 1.237, 21.057], [6.322, 5.099, 22.996], [8.074, 7.583, 24.755], [6.317, 2.378, 22.817], [2.823, 5.096, 23.003], [2.719, 7.852, 20.712], [8.072, 6.216, 23.282], [0.928, 4.72, 17.475], [4.573, 4.78, 24.818], [1.078, 6.493, 21.163], [2.821, 8.874, 24.392], [2.79, 1.264, 19.287], [1.064, 0.01, 19.503], [1.067, 2.332, 24.774], [9.892, 1.334, 19.24], [9.241, 3.833, 18.663], [6.188, 4.231, 19.207], [6.324, 7.628, 22.803], [4.708, 5.854, 17.584], [0.958, 3.835, 20.488], [8.817, 4.442, 15.462], [2.993, 4.084, 19.15], [9.858, 9.268, 19.04], [4.575, 7.582, 24.755], [2.682, 9.253, 19.222], [6.357, 2.7, 20.665], [2.822, 10.35, 23.008], [8.271, 9.092, 21.045], [4.284, 6.297, 21.106], [4.572, 6.214, 23.282], [9.942, 3.372, 16.808], [7.795, 10.324, 17.451], [1.057, 10.288, 14.987], [10.419, 8.285, 16.31], [9.088, 9.666, 14.96], [6.694, 5.519, 14.56], [2.634, 6.535, 19.11], [4.166, 9.294, 15.68], [0.0, 9.026, 14.903], [1.228, 0.191, 17.406], [7.377, 5.591, 17.054], [7.018, 8.051, 15.985], [4.511, 5.214, 19.507], [3.045, 1.078, 15.777], [5.92, 7.291, 17.494], [4.496, 8.871, 20.99], [4.988, 8.62, 18.171], [6.36, 9.901, 19.774], [7.87, 7.716, 18.31], [6.476, 3.5, 16.022], [0.873, 2.175, 15.91], [7.337, 4.732, 15.786], [5.563, 0.945, 15.306], [4.412, 0.197, 16.016], [1.517, 0.808, 16.086], [8.533, 8.74, 16.817], [9.964, 6.291, 19.228], [0.422, 8.207, 13.769], [1.192, 5.312, 19.174]]}, "structure_after_r2SCAN": {"cell_angstrom": [10.5, 10.5, 30.0], "elements": "O O Si O Si O Si O O O O Si O Si O O Si O O O O O O Si O O O O Si O O O Si Si Si O O Si O O Si O Si O O Si Si O O Si O Si Si O Si Si O O O O O O O O O O O Si O O Si Si Hf O O Hf O Hf Hf O O O O O O Hf O Hf O O O O O Hf Hf O Hf Hf O O Hf Hf O O Hf Hf Hf O O Hf O Hf O O O O O O Hf Hf O O O Hf O Hf O O O O O O O O O O O O Hf O O O Hf Hf O O O O O O O P O O O Nb O Nb O O O O O O P O P P Nb O O Nb", "tags": "1110001100010010101011111100111101111010010011000101000010111001101101012222221122122222112122221221112112112121112222121212112111211111211211211111111111111111111111111111", "positions_angstrom": [[7.093, 2.667, 10.353], [3.926, 5.073, 10.084], [0.668, 6.16, 10.835], [10.055, 2.446, 8.969], [4.059, 4.326, 6.019], [10.076, 6.903, 7.811], [3.566, 5.923, 11.458], [7.881, 1.242, 12.352], [9.13, 8.247, 5.933], [6.52, 6.773, 7.774], [8.006, 0.011, 5.865], [4.336, 8.749, 10.589], [5.602, 4.932, 5.954], [1.937, 6.441, 5.712], [1.228, 7.276, 9.75], [5.473, 0.71, 6.602], [6.391, 5.428, 12.836], [7.048, 4.171, 8.006], [7.234, 6.535, 11.982], [9.766, 10.467, 7.718], [8.806, 0.367, 10.108], [5.625, 8.112, 9.894], [3.52, 9.457, 9.351], [2.978, 0.488, 9.313], [4.949, 2.991, 8.828], [9.817, 6.741, 11.476], [3.003, 5.303, 5.174], [2.064, 6.485, 7.337], [8.856, 0.065, 11.741], [6.949, 3.908, 12.551], [2.148, 3.277, 9.257], [4.715, 0.702, 17.078], [3.913, 1.186, 6.446], [8.392, 7.496, 11.334], [6.513, 3.021, 8.953], [4.668, 9.842, 11.738], [1.964, 5.669, 11.724], [9.46, 9.825, 6.228], [4.788, 5.516, 12.462], [7.665, 1.368, 8.059], [1.809, 9.397, 5.969], [8.099, 7.633, 9.708], [6.841, 5.403, 6.951], [6.835, 9.361, 7.978], [8.353, 9.031, 11.874], [0.644, 3.29, 9.896], [6.793, 7.977, 8.833], [0.389, 10.054, 5.444], [3.007, 0.001, 5.736], [4.148, 0.878, 11.838], [3.948, 2.685, 5.727], [3.585, 3.949, 8.993], [1.074, 7.456, 8.172], [0.328, 6.162, 5.406], [9.141, 1.09, 8.734], [9.542, 6.713, 6.284], [2.612, 0.968, 12.403], [3.537, 4.511, 7.5], [3.957, 1.315, 10.283], [5.299, 1.908, 12.288], [0.176, 4.821, 10.009], [3.166, 1.264, 7.891], [1.465, 8.93, 7.532], [0.752, 2.601, 11.348], [3.587, 7.51, 11.235], [2.218, 7.992, 5.207], [10.416, 0.285, 12.123], [6.809, 2.4, 12.006], [8.254, 5.712, 6.171], [1.509, 0.516, 10.008], [6.946, 0.243, 7.108], [1.209, 1.049, 11.565], [9.682, 9.05, 23.961], [2.679, 2.553, 22.392], [7.928, 4.957, 24.388], [7.931, 1.143, 22.873], [9.677, 2.555, 22.39], [4.43, 1.143, 22.876], [6.336, 8.321, 20.367], [6.753, 1.904, 18.49], [2.679, 7.801, 22.376], [0.93, 10.195, 24.393], [6.005, 6.747, 19.067], [7.934, 10.199, 24.394], [9.681, 5.274, 22.573], [6.181, 9.052, 23.965], [6.179, 10.528, 22.584], [0.932, 6.389, 22.856], [8.525, 2.103, 16.01], [7.935, 4.047, 20.524], [4.427, 10.198, 24.399], [0.912, 1.492, 20.746], [9.686, 7.801, 22.373], [2.681, 3.806, 23.974], [6.18, 3.81, 23.969], [7.928, 2.513, 24.345], [2.688, 2.795, 20.261], [9.679, 3.807, 23.972], [9.682, 10.528, 22.577], [7.96, 1.483, 20.738], [6.696, 1.736, 16.5], [7.864, 5.465, 19.031], [4.432, 2.511, 24.349], [7.962, 6.726, 20.682], [4.245, 10.474, 19.032], [0.931, 1.142, 22.872], [9.613, 2.845, 20.239], [0.848, 9.206, 20.565], [0.93, 7.753, 24.332], [8.105, 0.193, 19.121], [0.931, 4.951, 24.389], [9.74, 7.979, 20.227], [4.444, 3.891, 20.559], [4.526, 1.39, 20.625], [6.18, 5.274, 22.568], [7.933, 7.759, 24.327], [6.176, 2.554, 22.389], [2.682, 5.271, 22.575], [2.586, 7.995, 20.276], [7.931, 6.392, 22.854], [0.795, 4.828, 17.062], [4.432, 4.956, 24.39], [0.941, 6.644, 20.717], [2.68, 9.05, 23.964], [2.664, 1.418, 18.87], [0.942, 0.155, 19.089], [0.926, 2.508, 24.346], [9.776, 1.48, 18.767], [9.119, 3.924, 18.31], [6.058, 4.344, 18.828], [6.182, 7.804, 22.375], [4.625, 5.974, 17.176], [0.824, 3.984, 20.079], [8.768, 4.592, 15.233], [2.85, 4.234, 18.733], [9.732, 9.387, 18.547], [4.434, 7.758, 24.327], [2.555, 9.401, 18.797], [6.212, 2.825, 20.258], [2.68, 10.526, 22.58], [8.166, 9.261, 20.615], [4.126, 6.444, 20.67], [4.431, 6.39, 22.854], [9.87, 3.39, 16.514], [7.726, 10.466, 16.998], [1.056, 10.333, 14.61], [10.379, 8.37, 15.946], [9.082, 9.762, 14.543], [6.647, 5.695, 14.415], [2.483, 6.682, 18.665], [4.077, 9.441, 15.203], [-0.033, 9.09, 14.547], [1.128, 0.337, 17.001], [7.335, 5.734, 16.845], [7.046, 8.133, 15.643], [4.389, 5.34, 19.11], [2.968, 1.214, 15.387], [5.823, 7.423, 17.126], [4.376, 9.008, 20.541], [4.852, 8.742, 17.74], [6.233, 10.058, 19.343], [7.667, 7.995, 18.038], [6.402, 3.659, 15.769], [0.774, 2.257, 15.44], [7.306, 4.861, 15.596], [5.462, 1.087, 14.884], [4.325, 0.326, 15.604], [1.444, 0.915, 15.673], [8.513, 8.842, 16.546], [9.801, 6.424, 18.803], [0.413, 8.26, 13.426], [1.054, 5.453, 18.761]]}, "run_times": ["melt and quench of 2 cells with the learned potential PET-MAD, 64 runs (172 atoms): 2,159 to 6,848 s each on 4 vCPUs (AMD EPYC, Intel Xeon).", "r²SCAN relaxation, 127 runs (172 atoms): 137 to 785 s each on 16 vCPUs (AMD EPYC, Intel Xeon).", "HSE06 single point, 4 runs (172 atoms): 536 to 922 s each on 16 vCPUs (AMD EPYC, Intel Xeon)."]}